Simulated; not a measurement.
{"material": "amorphous Y₂Zn₂O₅ on 4H-SiC", "family": "amorphous insulators on GaN and silicon carbide", "design": {"channel": "4H-SiC", "host": "Y", "guest": "Zn", "share": 0.5, "nitrogen": 0}, "what": "one cell of amorphous Y₂Zn₂O₅", "formula": "Y26Zn26O65", "method": "Quenched from the melt with the learned potential PET-MAD, which also gave the vibrations, and relaxed with its cell in r²SCAN (our DFT code). The gap with vibrations is from one snapshot, so its difference from the gap at rest is noisy. A gap is at Γ. It passes over one filled level for every 20 anions, and up to as many empty ones that are spread over fewer than ten atoms. The optical permittivity is from r²SCAN in VASP.", "check_against_measurements": {"summary": "Barriers for holes were compared with 18 photoemission values from three groups, mostly of simple oxides on GaN. A change of insulator within one group's values was 0.63 eV off, against 1.03 eV for predicting no change, but among the metal oxides alone it was hardly better than predicting no change. Barriers for electrons failed the same check (1.6 eV off, no better than no change), and oxynitrides, the interface's own dipole and the other properties are unchecked.", "properties": {"barrier for holes": {"bar": "missed, with an error in a change of 0.63 eV, where 0.5 was allowed and predicting no change gives 1.03", "least_change_taken_as_resolved": "0.65 eV"}}, "failed": {"barrier for electrons": "an error in a change of 1.63 eV, against a bar of 0.50 and 1.60 for predicting no change"}}, "known_limit": "Against 12 measured cases on GaN and SiC, ten of this method's conduction edges were within about 0.8 eV, as often high as low. MgO's was about 3 eV too low, and that of an oxide of Al and Ti 1.5 eV too high. So a change in the barrier for electrons between insulators was no better than predicting none.", "caveats": ["By our own rule, a cell is partly crystallised if its cations' strongest Bragg peak is over half a perfect crystal's. Glassy ones have 0.15 to 0.4 of it, and some lie between.", "The hybrid's gaps of these glasses can miss those of real films by about 2 eV either way. Silica's is 9.9 eV against a measured 8.9 (Afanas'ev and Stesmans, 2000), and MgO's barriers on GaN are 2.3 eV for holes and 0.1 for electrons, against a measured 1.2 and 2.8 (Supardan and colleagues, 2019)."], "quench_ps": 14.4, "partly_crystallised": false, "density_g_cm3": 5.319, "optical_permittivity_zz": 3.94, "gap_ev": {"r2scan": 2.758, "hse06": 3.855, "dielectric_dependent_pbe0": 4.619, "dielectric_dependent_pbe0_with_vibrations": 4.512}, "cations": {"Y": {"anions_around": 6.231, "median_bond_angstrom": 2.282}, "Zn": {"anions_around": 3.923, "median_bond_angstrom": 1.985}}, "largest_force_left_ev_angstrom": 0.045, "structure_from_learned_potential": {"lattice_angstrom": [[11.654, 0.0, 0.0], [0.0, 11.654, 0.0], [0.0, 0.0, 11.654]], "sites_fractional": [["O", 0.0059, 0.9095, 0.514], ["O", 0.2754, 0.7657, 0.6178], ["Zn", 0.5064, 0.0039, 0.0442], ["O", 0.0421, 0.7057, 0.7001], ["Y", 0.0989, 0.8913, 0.6837], ["Y", 0.0698, 0.2501, 0.7145], ["Y", 0.3411, 0.5095, 0.0014], ["Y", 0.8439, 0.4567, 0.7468], ["O", 0.7349, 0.3112, 0.4586], ["Zn", 0.5791, 0.514, 0.8525], ["O", 0.2222, 0.9088, 0.829], ["Y", 0.5807, 0.9853, 0.6194], ["Zn", 0.2636, 0.1112, 0.5954], ["O", 0.8479, 0.4786, 0.2558], ["Y", 0.8065, 0.9791, 0.9037], ["Zn", 0.4863, 0.2244, 0.5015], ["Y", 0.5827, 0.4571, 0.5971], ["O", 0.3199, 0.3372, 0.2804], ["O", 0.5808, 0.3385, 0.2385], ["Y", 0.7302, 0.8444, 0.1685], ["O", 0.4035, 0.1278, 0.8483], ["Y", 0.2268, 0.0154, 0.2443], ["O", 0.1992, 0.1259, 0.4176], ["Y", 0.4505, 0.4689, 0.3247], ["O", 0.6917, 0.6873, 0.0638], ["O", 0.5075, 0.1414, 0.3652], ["Y", 0.279, 0.2221, 0.9441], ["Zn", 0.1002, 0.001, 0.919], ["O", 0.4894, 0.6344, 0.5675], ["O", 0.6808, 0.5767, 0.7262], ["O", 0.8869, 0.4844, 0.5586], ["O", 0.9782, 0.9127, 0.8368], ["O", 0.6812, 0.4418, 0.9708], ["Y", 0.7758, 0.1982, 0.6403], ["O", 0.1753, 0.462, 0.1024], ["O", 0.503, 0.882, 0.4643], ["O", 0.9637, 0.2291, 0.5552], ["O", 0.8831, 0.9155, 0.0965], ["O", 0.417, 0.0091, 0.1935], ["Y", 0.9414, 0.0828, 0.1937], ["Zn", 0.7162, 0.729, 0.69], ["Zn", 0.3389, 0.8901, 0.5055], ["Zn", 0.1809, 0.3125, 0.1795], ["Zn", 0.7188, 0.1813, 0.0736], ["O", 0.524, 0.8538, 0.7476], ["O", 0.4788, 0.6288, 0.9277], ["O", 0.4284, 0.8855, 0.9608], ["O", 0.2456, 0.2748, 0.6319], ["Zn", 0.3759, 0.9713, 0.801], ["O", 0.941, 0.3947, 0.0136], ["Zn", 0.4366, 0.7499, 0.668], ["Y", 0.0538, 0.562, 0.5675], ["Zn", 0.326, 0.6152, 0.5209], ["O", 0.3155, 0.6024, 0.3594], ["O", 0.2549, 0.1692, 0.1254], ["O", 0.0379, 0.4462, 0.7404], ["O", 0.0975, 0.1681, 0.8972], ["O", 0.5675, 0.1628, 0.0376], ["Zn", 0.3145, 0.4046, 0.7181], ["Y", 0.8229, 0.5524, 0.0499], ["O", 0.3754, 0.9997, 0.6245], ["Zn", 0.0362, 0.0863, 0.4814], ["O", 0.2627, 0.8615, 0.363], ["Y", 0.1515, 0.5864, 0.2467], ["O", 0.2368, 0.3913, 0.8721], ["O", 0.148, 0.9291, 0.0657], ["O", 0.4642, 0.5231, 0.146], ["O", 0.2123, 0.6377, 0.9026], ["Zn", 0.093, 0.8311, 0.3941], ["O", 0.0981, 0.4367, 0.4191], ["O", 0.4766, 0.41, 0.76], ["O", 0.0369, 0.2547, 0.2397], ["Y", 0.0796, 0.4959, 0.9179], ["Y", 0.4394, 0.2091, 0.1897], ["O", 0.2664, 0.6981, 0.1445], ["O", 0.8921, 0.2655, 0.7802], ["Y", 0.9247, 0.3513, 0.4254], ["O", 0.6918, 0.348, 0.7095], ["O", 0.7989, 0.2287, 0.2082], ["O", 0.9089, 0.5938, 0.8908], ["O", 0.785, 0.7545, 0.3353], ["Zn", 0.918, 0.3432, 0.1675], ["Y", 0.2354, 0.3147, 0.4463], ["Y", 0.6093, 0.7236, 0.4289], ["Zn", 0.928, 0.7456, 0.8264], ["Y", 0.7028, 0.1556, 0.3558], ["Y", 0.8292, 0.918, 0.4444], ["Y", 0.5873, 0.7846, 0.9119], ["O", 0.9864, 0.6651, 0.154], ["O", 0.0516, 0.9387, 0.27], ["O", 0.6988, 0.0828, 0.7821], ["Zn", 0.9022, 0.6433, 0.3067], ["Y", 0.5588, 0.2297, 0.8183], ["O", 0.4173, 0.3328, 0.0224], ["O", 0.5266, 0.7625, 0.2537], ["Zn", 0.5669, 0.3955, 0.0783], ["O", 0.7258, 0.056, 0.5228], ["O", 0.8619, 0.1289, 0.012], ["O", 0.7112, 0.8195, 0.5612], ["Zn", 0.0216, 0.8306, 0.1357], ["O", 0.6562, 0.9288, 0.0155], ["Y", 0.266, 0.8036, 0.987], ["Zn", 0.5482, 0.6542, 0.1302], ["O", 0.765, 0.8026, 0.8284], ["O", 0.047, 0.6705, 0.3958], ["Zn", 0.3587, 0.7512, 0.2736], ["Zn", 0.7027, 0.4206, 0.3247], ["O", 0.8937, 0.0873, 0.3716], ["O", 0.1111, 0.0734, 0.649], ["Zn", 0.5171, 0.9677, 0.3213], ["Zn", 0.9449, 0.2446, 0.9345], ["Zn", 0.2066, 0.6599, 0.7412], ["O", 0.613, 0.5331, 0.4066], ["O", 0.2395, 0.5319, 0.6323], ["O", 0.5518, 0.1761, 0.6363], ["O", 0.4273, 0.3767, 0.4944], ["O", 0.6877, 0.9749, 0.293]]}, "structure_after_r2scan": {"lattice_angstrom": [[11.692, 0.024, 0.055], [0.024, 11.659, 0.041], [0.055, 0.041, 11.569]], "sites_fractional": [["O", 0.0062, 0.9096, 0.5144], ["O", 0.2767, 0.7675, 0.617], ["Zn", 0.5072, 0.0062, 0.041], ["O", 0.0431, 0.7059, 0.7], ["Y", 0.1002, 0.8908, 0.6831], ["Y", 0.0679, 0.25, 0.7149], ["Y", 0.3399, 0.5081, 0.0], ["Y", 0.8419, 0.4557, 0.7509], ["O", 0.7352, 0.3112, 0.4596], ["Zn", 0.5778, 0.5153, 0.8536], ["O", 0.2231, 0.9091, 0.8278], ["Y", 0.5814, 0.9864, 0.6183], ["Zn", 0.2619, 0.1114, 0.596], ["O", 0.8496, 0.4784, 0.257], ["Y", 0.8075, 0.9805, 0.9047], ["Zn", 0.4803, 0.2212, 0.504], ["Y", 0.5823, 0.4547, 0.5973], ["O", 0.3203, 0.3373, 0.2805], ["O", 0.5807, 0.337, 0.2386], ["Y", 0.7278, 0.8437, 0.1685], ["O", 0.4048, 0.1256, 0.851], ["Y", 0.2274, 0.0146, 0.244], ["O", 0.2003, 0.126, 0.4171], ["Y", 0.4512, 0.4681, 0.3257], ["O", 0.6913, 0.6872, 0.0633], ["O", 0.5082, 0.1405, 0.3661], ["Y", 0.2783, 0.2221, 0.943], ["Zn", 0.1016, 0.0003, 0.918], ["O", 0.4879, 0.6324, 0.5667], ["O", 0.6791, 0.5763, 0.7262], ["O", 0.8859, 0.4844, 0.5613], ["O", 0.9788, 0.9135, 0.8364], ["O", 0.6822, 0.4439, 0.9713], ["Y", 0.7754, 0.1987, 0.6412], ["O", 0.1747, 0.4623, 0.102], ["O", 0.5041, 0.8804, 0.4643], ["O", 0.964, 0.23, 0.5545], ["O", 0.882, 0.9156, 0.0983], ["O", 0.4176, 0.0106, 0.1925], ["Y", 0.9426, 0.0833, 0.1933], ["Zn", 0.7179, 0.7277, 0.6884], ["Zn", 0.341, 0.8924, 0.5043], ["Zn", 0.1812, 0.3122, 0.1802], ["Zn", 0.7195, 0.1867, 0.0757], ["O", 0.5217, 0.8544, 0.7459], ["O", 0.48, 0.6316, 0.9327], ["O", 0.4295, 0.8858, 0.961], ["O", 0.2444, 0.2751, 0.6331], ["Zn", 0.377, 0.9705, 0.8001], ["O", 0.9407, 0.3956, 0.0122], ["Zn", 0.4382, 0.7489, 0.6665], ["Y", 0.0525, 0.5613, 0.5694], ["Zn", 0.3248, 0.6169, 0.5209], ["O", 0.3148, 0.6, 0.359], ["O", 0.2552, 0.169, 0.1256], ["O", 0.0356, 0.445, 0.7411], ["O", 0.0978, 0.1678, 0.8975], ["O", 0.5702, 0.1647, 0.0369], ["Zn", 0.3145, 0.4052, 0.7174], ["Y", 0.822, 0.5527, 0.0519], ["O", 0.3774, 0.0035, 0.6221], ["Zn", 0.0354, 0.0867, 0.4805], ["O", 0.2637, 0.8612, 0.3627], ["Y", 0.1511, 0.5855, 0.2476], ["O", 0.2356, 0.3919, 0.8722], ["O", 0.1489, 0.9278, 0.0655], ["O", 0.4622, 0.52, 0.1453], ["O", 0.2134, 0.6381, 0.9024], ["Zn", 0.0943, 0.8308, 0.3942], ["O", 0.097, 0.4378, 0.4187], ["O", 0.4755, 0.4112, 0.7627], ["O", 0.0374, 0.2544, 0.2413], ["Y", 0.079, 0.4981, 0.9177], ["Y", 0.4394, 0.2089, 0.189], ["O", 0.2672, 0.6971, 0.1444], ["O", 0.8909, 0.2642, 0.7811], ["Y", 0.9236, 0.354, 0.4256], ["O", 0.6907, 0.348, 0.713], ["O", 0.8003, 0.231, 0.2097], ["O", 0.9076, 0.5946, 0.8911], ["O", 0.7854, 0.7538, 0.3346], ["Zn", 0.9208, 0.3442, 0.1679], ["Y", 0.2337, 0.3149, 0.4458], ["Y", 0.6102, 0.7218, 0.4272], ["Zn", 0.9273, 0.7468, 0.8252], ["Y", 0.7027, 0.1552, 0.3574], ["Y", 0.8305, 0.9163, 0.4432], ["Y", 0.5888, 0.7867, 0.9102], ["O", 0.9875, 0.6643, 0.1519], ["O", 0.0517, 0.939, 0.2698], ["O", 0.6987, 0.083, 0.7837], ["Zn", 0.9038, 0.644, 0.3059], ["Y", 0.5591, 0.2291, 0.8207], ["O", 0.4172, 0.3312, 0.0205], ["O", 0.5266, 0.759, 0.2523], ["Zn", 0.5664, 0.395, 0.0776], ["O", 0.7289, 0.0553, 0.5242], ["O", 0.8611, 0.129, 0.0134], ["O", 0.7097, 0.8197, 0.5595], ["Zn", 0.021, 0.8305, 0.1349], ["O", 0.6562, 0.9289, 0.0141], ["Y", 0.2682, 0.8032, 0.9863], ["Zn", 0.5422, 0.6535, 0.1221], ["O", 0.7652, 0.8042, 0.8261], ["O", 0.0469, 0.6708, 0.3957], ["Zn", 0.3596, 0.749, 0.2741], ["Zn", 0.7026, 0.4191, 0.3231], ["O", 0.8933, 0.0865, 0.3709], ["O", 0.1102, 0.0732, 0.6492], ["Zn", 0.5169, 0.9677, 0.3206], ["Zn", 0.9449, 0.2446, 0.9359], ["Zn", 0.2077, 0.6613, 0.7401], ["O", 0.6133, 0.5313, 0.4068], ["O", 0.2372, 0.5323, 0.6327], ["O", 0.5551, 0.1771, 0.637], ["O", 0.426, 0.3758, 0.4965], ["O", 0.6877, 0.9745, 0.2943]]}, "run_times": ["r²SCAN and HSE06 on the channel's crystal in our DFT code (8 atoms): 8 s on 16 vCPUs (Intel Xeon).", "melt, quench and vibrations of the glass with PET-MAD, 6 runs (117 atoms): 1,657 to 2,624 s each on 4 vCPUs (AMD EPYC).", "r²SCAN relaxation of the glass in our DFT code, 6 runs (117 atoms): 136 to 1,255 s each on 16 vCPUs (AMD EPYC, Intel Xeon).", "levels of the glass in our DFT code, once with HSE06 and twice with dielectric-dependent PBE0, 6 runs (117 atoms): 314 to 1,320 s each on 16 vCPUs (AMD EPYC, Intel Xeon).", "melt and quench of the insulator on the channel with PET-MAD, 10 runs (288 atoms): 622 to 1,506 s each on 16 vCPUs (AMD EPYC, Intel Xeon).", "r²SCAN relaxation of the stack in our DFT code, 10 runs (384 atoms): 258 to 739 s each on 16 vCPUs (AMD EPYC, Intel Xeon)."]}